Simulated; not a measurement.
{"formula": "Cu3TaSe3S", "space_group": "R3m", "property": "dielectric response", "method": {"name": "r²SCAN perturbation theory, at 0 K", "program": "dft", "known_error": "In our tests against measurements, in r²SCAN, electronic permittivities over 5, in transition metals' compounds, were typically 16% too high (12 crystals), and static ones under 20 in those compounds were 13% off (10, mostly measured at room temperature)."}, "notes": ["Our six compounds of Cu had electronic permittivities 15 to 38% too high.", "The indices and the reflectance, at normal incidence, hold well below the gap and above the vibrations, and the polarisability is by Clausius and Mossotti's relation. A single permittivity is a mean over directions, and the single index and the reflectance follow from the mean electronic permittivity. The principal indices are listed lowest first, and the birefringence is their spread.", "Tensors have x along a and y in the plane of a and b, and a Born tensor is that of the atom at its site's listed position, with a row for each direction of the field.", "The listed frequencies are harmonic, at Γ and transverse, with each degenerate set given once. Stability away from Γ wasn't calculated.", "The static permittivity is for a cell that keeps its shape, so it leaves out any part from a piezoelectric strain.", "The values leave out spin–orbit coupling.", "The remaining notes are on the crystal's structure and ground state.", "r²SCAN puts Cu's and Ag's filled d levels too high, so such a compound's gap is typically 0.6 to 1.1 eV too narrow, and can close."], "caution": "Some of these results are doubtful; see the notes after them.", "structure": {"cell": {"a": 7.89, "c": 9.894}, "sites": [["Cu", "9b", 0.1637, 0.8363, 0], ["Ta", "3a", 0, 0, 0.1703], ["Se", "9b", 0.1689, 0.8311, 0.25], ["S", "3a", 0, 0, 0.9368]], "relaxed_in": "r²SCAN", "starting_structure": "a calculated one from the Materials Project"}, "values": {"static_permittivity": 6.67, "electronic_permittivity": 6.4, "ionic_permittivity": 0.27, "refractive_index": 2.53, "principal_refractive_indices": [2.516, 2.537, 2.537], "birefringence": 0.02, "reflectance_below_the_gap": 0.188, "electronic_polarisability_Å3_per_formula_unit": 27.3, "static_permittivity_tensor": [[6.68, 0, 0], [0, 6.68, 0], [0, 0, 6.64]], "electronic_permittivity_tensor": [[6.43, 0, 0], [0, 6.43, 0], [0, 0, 6.33]], "born_charges_e": [{"site": "Cu", "mean": 0.3, "tensor": [[0.2, 0.12, 0.06], [0.12, 0.35, -0.04], [0.11, -0.07, 0.35]]}, {"site": "Ta", "mean": 1.87, "tensor": [[1.81, 0, 0], [0, 1.81, 0], [0, 0, 1.99]]}, {"site": "Se", "mean": -0.68, "tensor": [[-1.09, 0.5, -0.32], [0.5, -0.51, 0.19], [-0.32, 0.19, -0.43]]}, {"site": "S", "mean": -0.74, "tensor": [[-0.24, 0, 0], [0, -0.24, 0], [0, 0, -1.75]]}], "infrared_active_frequencies_cm-1": [79, 120, 121, 144, 151, 164, 177, 179, 259, 261, 284, 404], "permittivity_that_each_adds": [0.0, 0.0, 0.0, 0.01, 0.0, 0.0, 0.02, 0.01, 0.01, 0.0, 0.14, 0.07], "other_optical_frequencies_cm-1": [76, 167], "highest_polar_longitudinal_frequency_cm-1": 411}, "ground_state": {"method": "r²SCAN", "program": "dft", "energy_above_hull_meV_per_atom": 0, "magnetic_order": "none"}, "notes_on_the_results": {"notes": ["The k-mesh may be coarse for the vibrations. It wasn't refined further, since a small error in their forces would change the static permittivity by under 4%.", "Of the 0.27 that the ions add to the mean permittivity, 0.14 comes from the vibration at 284 cm⁻¹ (kinetic energy 54% Se and 35% Ta) and 0.07 from that at 404 cm⁻¹ (86% S and 13% Ta). The polar vibrations' mean frequency, weighted by what each adds and taken over inverse squares, is 272 cm⁻¹. That leaves out those under 177 cm⁻¹, which together add only 0.01.", "The lowest optical vibration's kinetic energy is 61% Cu and 39% Se, and the highest one's 86% S and 13% Ta."]}, "run_times": {"this_property": ["r²SCAN DFPT Γ-point phonons, permittivity and Born charges with their ground state (8 atoms, 108 k-points, further k-points of its own for the field's response): 30 s on 16 vCPUs (AMD EPYC)."]}}